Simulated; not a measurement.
{"formula": "La3MnFeS7", "space_group": "P6_3", "property": "magnetic ground state among collinear orders", "method": {"name": "r²SCAN", "program": "dft", "known_error": "On insulators without a U in our tests, it told rightly whether a magnet has a net moment or is an antiferromagnet in 124 of 135, missed measured ordered moments by 0.4 μB on average, and gave an order to 9 of 22 that really have none. Its competing phases and elements may have used one too. Put on one zero, their energies agreed within 0.13 meV per atom in nine of ten, but about one magnetic run in fifty ended in another state."}, "notes": ["The moments are spins alone, and a site's is that within a sphere whose radius is about 0.4 of its atom's shortest bond.", "A label such as S1 counts that element's sites, in the structure's order."], "caution": "Some of these results are doubtful; see the notes after them.", "values": {"magnetic_order": "antiferromagnetic", "kind_of_order_is_decided_in_this_method": true, "net_moment_μB_per_formula_unit": 0.0, "site_moments_μB": {"Mn": [4.23, -4.23], "Fe": [3.53, -3.53], "S1": [0.1, -0.1], "S3": [0.13, -0.13]}, "list_of_orders": [{"order": "the ground state's order (spins opposed in all of the Mn–Mn pairs at 3.03 Å and all of the Fe–Mn pairs at 5.98 Å)", "energy_meV_per_magnetic_atom": -71}, {"order": "spins opposed in all of the Mn–Mn pairs at 3.03 Å and none of the Fe–Mn pairs at 5.98 Å", "energy_meV_per_magnetic_atom": -68}, {"order": "spins opposed in all of the Mn–Mn pairs at 3.03 Å and 2/3 of the Fe–Mn pairs at 5.98 Å", "energy_meV_per_magnetic_atom": -60}, {"order": "Fe opposed to Mn (spins opposed in none of the Mn–Mn pairs at 3.03 Å and all of the Fe–Mn pairs at 5.98 Å)", "energy_meV_per_magnetic_atom": -13.6}, {"order": "parallel spins", "energy_meV_per_magnetic_atom": 0}]}, "structure": {"cell": {"a": 10.28, "c": 6}, "sites": [["La", "6c", 0.1396, 0.3755, 0], ["Mn", "2a", 0, 0, 0.2261], ["Fe", "2b", "1/3", "2/3", 0.5844], ["S", "2b", "1/3", "2/3", 0.2129], ["S", "6c", 0.0871, 0.2335, 0.4689], ["S", "6c", 0.1012, 0.5828, 0.7249]], "relaxed_in": "r²SCAN", "starting_structure": "a calculated one from the Materials Project"}, "ground_state": {"method": "r²SCAN", "program": "dft", "energy_above_hull_meV_per_atom": 0}, "notes_on_the_results": {"notes": ["By their coarse meshes of k-points, the list's energies can be several meV off.", "Spins are opposed in all of the Mn–Mn pairs at 3.00 Å.", "This is the lowest state found from 12 collinear starts. The list's distances and energies, per Mn or Fe atom, are from rougher runs with fewer k-points, on the structure relaxed from parallel spins. With the two compared states relaxed and with the full k-points, this state lies 75 meV per Mn or Fe atom below parallel spins. The list leaves out further states, from −59 up.", "Without a U, the gap in r²SCAN of a compound with moments on an open d shell can be several times too narrow."]}}